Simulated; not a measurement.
{"formula": "Ti3VMn2", "space_group": "P4/mmm", "property": "relaxed structure and formation energy", "method": {"name": "r²SCAN", "program": "dft", "known_error": "On magnetic metals in our tests, it missed measured formation enthalpies by 0.08 eV per atom and volumes by 2% on average. Its competing phases and elements may have used any of our builds. Put on one zero, their energies agreed within 0.13 meV per atom in nine of ten, but about one magnetic run in fifty ended in another state."}, "notes": ["A learned potential took the relaxation's first steps, and DFT finished it. No distortion of lower symmetry was looked for, except any that an order of spins or orbitals brings, so the crystal may be unstable against one.", "The hull is built from a list of measured and predicted phases of these elements, in the same method. Most of those were relaxed by a learned potential and then loosely by DFT, which in a few left the potential's cell as it was.", "In our tests the cohesive energies of 22 transition metals missed by 0.4 eV per atom on average, and a compound carries its elements' errors in proportion.", "The states at the Fermi level are averaged over about 0.1 eV.", "A label such as Ti1 counts that element's sites, in the structure's order.", "The formation energy is relative to ω-Ti (lower in r²SCAN than its usual form), bcc V and antiferromagnetic δ-Mn (lower in r²SCAN than its usual form).", "Our list of phases has no other structure of this formula, so none was compared.", "r²SCAN can give a metal moments that are too large, or that the real one lacks, and can choose the wrong order."], "caution": "Some of these results are doubtful; see the notes after them.", "values": {"formation_energy_eV_per_atom": -0.06, "energy_above_hull_meV_per_atom": 62, "cohesive_energy_eV_per_atom": 4.26, "band_gap_eV": 0.0, "states_at_fermi_level_per_eV_per_atom": 1.05, "unenhanced_sommerfeld_coefficient_mJ_per_K2_per_mol_of_atoms": 2.47, "density_g_per_cm3": 5.59, "volume_Å3_per_atom": 15.08, "magnetic_order": "ferrimagnetic", "kind_of_order_is_decided_in_this_method": true, "net_moment_μB_per_formula_unit": 2.53, "dimensions_of_bonding": 3, "is_polar": false, "nearest_neighbours_Å": {"Ti–Mn": 2.66, "Ti–V": 2.73}, "neighbours": {"Ti1": "8 Mn at 2.66 Å and 6 Ti (2 at 3.02 and 4 at 3.13 Å)", "Ti2": "4 Mn at 2.70 Å, 4 V at 2.73 Å and 6 Ti (1 at 3.02, 4 at 3.13 and 1 at 3.22 Å)", "V": "8 Ti at 2.73 Å, 4 V at 3.13 Å and 2 Mn at 3.16 Å", "Mn": "8 Ti (4 at 2.66 and 4 at 2.70 Å), 5 Mn (1 at 2.95 and 4 at 3.13 Å) and 1 V at 3.16 Å"}, "lowest_mixture_of_other_formulas": [{"formula": "Ti2VMn3", "space_group": "P4/mmm", "share_of_atoms": 0.333, "formation_energy_eV_per_atom": -0.166, "structure_is_from": "Alexandria"}, {"formula": "TiV2Mn3", "space_group": "P4/mmm", "share_of_atoms": 0.333, "formation_energy_eV_per_atom": -0.199, "structure_is_from": "OQMD"}, {"formula": "Ti", "share_of_atoms": 0.333}], "energy_above_that_mixture_meV_per_atom": 62}, "structure": {"cell": {"a": 3.127, "c": 9.258}, "sites": [["Ti", "1a", 0, 0, 0], ["Ti", "2g", 0, 0, 0.3262], ["V", "1d", 0.5, 0.5, 0.5], ["Mn", "2h", 0.5, 0.5, 0.1591]], "relaxed_in": "r²SCAN", "before_relaxation": {"source": "a calculated one from the Alexandria database", "space_group": "P4/mmm", "cell": {"a": 2.981, "c": 9.387}, "sites": [["Ti", "1a", 0, 0, 0], ["Ti", "2g", 0, 0, 0.3126], ["V", "1d", 0.5, 0.5, 0.5], ["Mn", "2h", 0.5, 0.5, 0.1626]]}}, "notes_on_the_results": {"notes": ["In its magnetic order, a distortion strains the crystal by up to 1.5% and shifts atoms by up to 0.04 Å, which is averaged out in the structure that is given."]}, "run_times": {"relaxation_and_ground_state": ["The learned potential PET-OMat, first guess at the structure, which DFT may not use (6 atoms): 10 s on 4 vCPUs (AMD EPYC).", "r²SCAN single point (6 atoms, 128 k-points, spin-polarised): 2.1 min on 4 vCPUs (Intel Xeon).", "r²SCAN relaxation, 2 runs (6 atoms, spin-polarised): 10 s (392 k-points, 4 steps) and 12 s (486 k-points, 10 steps) on 16 vCPUs.", "r²SCAN relaxation, 2 runs (6 atoms): 13 s (486 k-points, 4 steps) and 39 s (392 k-points, 7 steps) on 4 vCPUs (Intel Xeon).", "r²SCAN single point, 14 runs: from 5 s (6 atoms, 486 k-points, light settings) to 42 s (12 atoms, 243 k-points, spin-polarised, light settings) on 4 vCPUs, summing to 4.2 min.", "r²SCAN single point, 7 runs (12 atoms, spin-polarised): from 9 s (294 k-points, light settings) to 63 s (528 k-points) on 16 vCPUs (Intel Xeon), summing to 3.4 min.", "r²SCAN relaxation (12 atoms, 192 k-points, spin-polarised, 12 steps): 4.0 min on 16 vCPUs (Intel Xeon).", "r²SCAN relaxation (12 atoms, 192 k-points, spin-polarised, 10 steps): 15 min on 4 vCPUs (Intel Xeon).", "r²SCAN single point, 3 runs (12 atoms, spin-polarised): from 44 s (192 k-points) to 90 s (480 k-points) on 4 vCPUs (Intel Xeon), summing to 3.7 min.", "r²SCAN relaxation, 2 runs (12 atoms, spin-polarised): 64 s (192 k-points, 2 steps) and 78 s (480 k-points, 5 steps) on 4 vCPUs (Intel Xeon).", "r²SCAN single point with band energies (12 atoms, 480 k-points, bands at 221 k-points, spin-polarised): 6.8 min on 4 vCPUs (Intel Xeon).", "Together these used 4.4 vCPU-hours."]}}